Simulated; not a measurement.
{"series": "surface segregation, as the crystal changes (dopant: Sc; its sublattice: cation sites; face: (0001)-2×2 with N adatoms; cover: H)", "what_changes": "the crystal", "about": "These values are gathered from the members' own records, and the series may have further members that aren't given here. A pair of members is compared in the methods that have both. The methods disagree on it if two put it in opposite orders, each by more than any stated margin, and it's otherwise too close to tell if one is within that margin. Signs are counted likewise. A percentage is null where the mean size is within the margin. Agreement between methods doesn't show that they're right.", "quantities": [{"quantity": "the segregation energy from a deep layer to the lowest site in the outermost layer of the atoms that it replaces, with any cover left in place, in eV", "methods_and_checks": ["Plane-wave PAW DFT on slabs in the DFT code, with no zero-point terms. The structures were relaxed with r²SCAN+rVV10, and any other method is a single point on those. This sort of step missed our check against measurements. Against 6 measured segregation enthalpies on Si(001) and Ge(001), r²SCAN+rVV10 was off by 0.29 eV on average (53% of their mean size), and too low in 4. On the same structures the error was 0.30 eV (53%) in HSE06-D3(BJ), 0.26 eV (47%) in rev-vdW-DF2, 0.28 eV (51%) in RPBE. Of 9 differences over 0.3 eV between those cases, r²SCAN+rVV10 had the right sign in 8, and was off by 0.39 eV (72%) on average. The references are all one laboratory's, from growth that may not have reached equilibrium, and no compound was checked. RPBE has no dispersion term, so can put a state that dispersion binds, as it does a large adsorbed molecule, far too high. The methods' agreement is therefore also counted without it. "], "members": [{"member": "AlN", "r²SCAN+rVV10": -1.13, "HSE06-D3(BJ)": -1.09, "rev-vdW-DF2": -1.01, "RPBE": -1.05, "ωB97M-V": -1.19}, {"member": "GaN", "r²SCAN+rVV10": -0.75, "HSE06-D3(BJ)": -0.69, "rev-vdW-DF2": -0.62, "RPBE": -0.62, "ωB97M-V": -0.84}], "agreement": {"margin": 0.03, "all methods but RPBE": {"on_each_member's_sign": {"agree": 2, "disagree": 0}, "on_each_pair's_order": {"agree": 1, "disagree": 0}}, "all methods": {"on_each_member's_sign": {"agree": 2, "disagree": 0}, "on_each_pair's_order": {"agree": 1, "disagree": 0}}, "HSE06-D3(BJ) against r²SCAN+rVV10": {"on_each_member's_sign": {"agree": 2, "disagree": 0}, "on_each_pair's_order": {"agree": 1, "disagree": 0}, "mean_difference": 0.05, "mean_absolute_difference_as_percent_of_the_mean_size": 5.3, "mean_absolute_difference_in_changes_between_members_as_percent_of_their_mean_size": 5.3}, "rev-vdW-DF2 against r²SCAN+rVV10": {"on_each_member's_sign": {"agree": 2, "disagree": 0}, "on_each_pair's_order": {"agree": 1, "disagree": 0}, "mean_difference": 0.125, "mean_absolute_difference_as_percent_of_the_mean_size": 13.3, "mean_absolute_difference_in_changes_between_members_as_percent_of_their_mean_size": 2.6}, "ωB97M-V against r²SCAN+rVV10": {"on_each_member's_sign": {"agree": 2, "disagree": 0}, "on_each_pair's_order": {"agree": 1, "disagree": 0}, "mean_difference": -0.075, "mean_absolute_difference_as_percent_of_the_mean_size": 8.0, "mean_absolute_difference_in_changes_between_members_as_percent_of_their_mean_size": 7.9}, "RPBE against r²SCAN+rVV10": {"on_each_member's_sign": {"agree": 2, "disagree": 0}, "on_each_pair's_order": {"agree": 1, "disagree": 0}, "mean_difference": 0.105, "mean_absolute_difference_as_percent_of_the_mean_size": 11.2, "mean_absolute_difference_in_changes_between_members_as_percent_of_their_mean_size": 13.2}}}, {"quantity": "the segregation energy from a deep layer to the lowest site in the second outermost layer of the atoms that it replaces, with any cover left in place, in eV", "methods_and_checks": ["Plane-wave PAW DFT on slabs in the DFT code, with no zero-point terms. The structures were relaxed with r²SCAN+rVV10, and any other method is a single point on those. This sort of step missed our check against measurements. Against 6 measured segregation enthalpies on Si(001) and Ge(001), r²SCAN+rVV10 was off by 0.29 eV on average (53% of their mean size), and too low in 4. On the same structures the error was 0.30 eV (53%) in HSE06-D3(BJ), 0.26 eV (47%) in rev-vdW-DF2, 0.28 eV (51%) in RPBE. Of 9 differences over 0.3 eV between those cases, r²SCAN+rVV10 had the right sign in 8, and was off by 0.39 eV (72%) on average. The references are all one laboratory's, from growth that may not have reached equilibrium, and no compound was checked. RPBE has no dispersion term, so can put a state that dispersion binds, as it does a large adsorbed molecule, far too high. The methods' agreement is therefore also counted without it. "], "members": [{"member": "AlN", "r²SCAN+rVV10": -0.95, "HSE06-D3(BJ)": -0.89, "rev-vdW-DF2": -0.9, "RPBE": -0.99, "ωB97M-V": -0.96}, {"member": "GaN", "r²SCAN+rVV10": -0.64, "HSE06-D3(BJ)": -0.6, "rev-vdW-DF2": -0.59, "RPBE": -0.66, "ωB97M-V": -0.66}], "agreement": {"margin": 0.03, "all methods but RPBE": {"on_each_member's_sign": {"agree": 2, "disagree": 0}, "on_each_pair's_order": {"agree": 1, "disagree": 0}}, "all methods": {"on_each_member's_sign": {"agree": 2, "disagree": 0}, "on_each_pair's_order": {"agree": 1, "disagree": 0}}, "HSE06-D3(BJ) against r²SCAN+rVV10": {"on_each_member's_sign": {"agree": 2, "disagree": 0}, "on_each_pair's_order": {"agree": 1, "disagree": 0}, "mean_difference": 0.05, "mean_absolute_difference_as_percent_of_the_mean_size": 6.3, "mean_absolute_difference_in_changes_between_members_as_percent_of_their_mean_size": 6.5}, "rev-vdW-DF2 against r²SCAN+rVV10": {"on_each_member's_sign": {"agree": 2, "disagree": 0}, "on_each_pair's_order": {"agree": 1, "disagree": 0}, "mean_difference": 0.05, "mean_absolute_difference_as_percent_of_the_mean_size": 6.3, "mean_absolute_difference_in_changes_between_members_as_percent_of_their_mean_size": 0.0}, "ωB97M-V against r²SCAN+rVV10": {"on_each_member's_sign": {"agree": 2, "disagree": 0}, "on_each_pair's_order": {"agree": 1, "disagree": 0}, "mean_difference": -0.015, "mean_absolute_difference_as_percent_of_the_mean_size": 1.9, "mean_absolute_difference_in_changes_between_members_as_percent_of_their_mean_size": 3.2}, "RPBE against r²SCAN+rVV10": {"on_each_member's_sign": {"agree": 2, "disagree": 0}, "on_each_pair's_order": {"agree": 1, "disagree": 0}, "mean_difference": -0.03, "mean_absolute_difference_as_percent_of_the_mean_size": 3.8, "mean_absolute_difference_in_changes_between_members_as_percent_of_their_mean_size": 6.5}}}]}